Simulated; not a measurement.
{"formula": "RhSi", "space_group": "P2_1/c", "property": "relaxed structure and ground state", "method": {"name": "RPBE", "program": "dft", "in_general": "The crystal is relaxed with density functional theory in a plane-wave PAW code, using RPBE, a GGA functional, with spin. DFT starts from a learned potential's guess (PET-MAD or PET-OMat) where that lies near the starting structure, and from the starting structure too where the guess goes far. A few collinear magnetic orders are tried wherever a moment survives, and the relaxation keeps the starting symmetry unless such an order lowers it. All this is at 0 K, for perfectly ordered crystals, without zero-point energy, spin–orbit coupling, a Hubbard U or long-range dispersion forces."}, "values": {"volume_Å3_per_atom": 13.65, "density_g_per_cm3": 7.96, "formation_energy_eV_per_atom": -0.777, "band_gap_eV": 0.0, "magnetic_order": "none"}, "structure": {"cell": {"a": 4.631, "b": 4.616, "c": 5.645, "beta": 115.14}, "sites": [["Rh", "4e", 0.2002, 0.143, 0.3807], ["Si", "4e", 0.2874, 0.6467, 0.5576]], "relaxed_in": "RPBE", "starting_structure": "a measured one from the Crystallography Open Database", "before_relaxation": {"space_group": "P2_1/c", "cell": {"a": 4.588, "b": 4.568, "c": 5.535, "beta": 115.92}, "sites": [["Rh", "4e", 0.1994, 0.1499, 0.3994], ["Si", "4e", 0.303, 0.638, 0.606]]}}, "measured": ["Measured at an unlisted temperature: a = 4.588 Å, b = 4.568 Å, c = 5.535 Å and β = 115.92° (Schellenberg et al., Journal of the Less-Common Metals 109, 261, 1985; COD 1540903). The relaxed volume is 4.7% larger. In the measured cell, the relaxed fractional coordinates put every atom within 0.25 Å of its measured place."], "notes_on_the_results": {"notes": ["Relaxed RhSi: space group P2_1/c, 8 atoms in the primitive cell, 13.65 Å³ per atom, 7.96 g/cm³", "Neighbours: Rh has 7 Si (6 at 2.43 to 2.61 and 1 at 3.05 Å) and 6 Rh at 2.84 to 3.02 Å. Si has 7 Rh (6 at 2.43 to 2.61 and 1 at 3.05 Å) and 4 Si (1 at 2.69, 1 at 2.81 and 2 at 2.98 Å).", "DFT ends in this structure both from the starting structure and from a learned potential's guess.", "Formation energy: −0.777 eV per atom, from fcc Rh (space group Fm-3m) and Si (space group Fd-3m).", "Magnetism: no moments. No lower state came from starting with parallel spins.", "Band gap (RPBE): none, as the valence and conduction bands overlap, by at least 0.43 eV. The density of states at the Fermi level, averaged over about 0.1 eV, is 0.09 per eV per atom."]}, "run_times": {"this_calculation": ["RPBE single point, 6 runs (8 atoms): from 5 s (288 k-points, light settings) to 12 s (810 k-points) on 4 vCPUs (AMD EPYC), summing to 47 s.", "RPBE relaxation (8 atoms, 350 k-points, 7 steps): 11 s on 16 vCPUs (AMD EPYC).", "RPBE relaxation (8 atoms, 150 k-points, 6 steps): 9 s on 4 vCPUs (AMD EPYC).", "RPBE single point with band energies, 2 runs (8 atoms, 420 k-points): 7 s (bands at 560 k-points) and 63 s (bands at 1,856 k-points) on 16 vCPUs.", "RPBE single point with band energies (8 atoms, 420 k-points, bands at 26 k-points): 9 s on 4 vCPUs (AMD EPYC).", "Together these used 26 vCPU-minutes."]}}